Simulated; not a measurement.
{"formula": "Rb2K2OCl2", "space_group": "I4/mmm", "property": "relaxed structure and formation energy", "method": {"name": "r²SCAN+rVV10", "program": "our DFT code", "known_error": "On compounds with a large volume per atom in our tests, it missed measured formation enthalpies by 0.06 eV per atom and volumes by 1.7% on average. Its competing phases and elements may have used any of our builds. Put on one zero, their energies agreed within 0.13 meV per atom in nine of ten, but about one magnetic run in fifty ended in another state."}, "notes": ["A learned potential took the relaxation's first steps, and DFT finished it. No distortion of lower symmetry was looked for, except any that an order of spins or orbitals brings, so the crystal may be unstable against one.", "The hull is built from a list of measured and predicted phases of these elements, in the same method. Most of those were relaxed by a learned potential and then loosely by DFT, which in a few left the potential's cell as it was.", "The formation energy is relative to bcc Rb, bcc K, O₂ molecules and Cl₂ molecules.", "Our list of phases has no other structure of this formula, so none was compared.", "The gap in r²SCAN+rVV10 is typically 20 to 30% too narrow, by our tests."], "structure": {"cell": {"a": 5.051, "c": 16.506}, "sites": [["Rb", "4e", 0, 0, 0.1604], ["K", "4c", 0, 0.5, 0], ["O", "2a", 0, 0, 0], ["Cl", "4e", 0, 0, 0.3628]], "relaxed_in": "r²SCAN+rVV10", "before_relaxation": {"source": "a calculated one, made by putting other elements into a structure from the Materials Project or the Crystallography Open Database and relaxing it with the learned potential PET-OMat", "space_group": "I4/mmm", "cell": {"a": 5.18, "c": 16.893}, "sites": [["Rb", "4e", 0, 0, 0.1596], ["K", "4c", 0, 0.5, 0], ["O", "2a", 0, 0, 0], ["Cl", "4e", 0, 0, 0.3605]]}}, "values": {"formation_energy_eV_per_atom": -1.801, "energy_above_hull_meV_per_atom": 23, "cohesive_energy_eV_per_atom": 3.08, "band_gap_eV": 1.16, "gap_is_direct": true, "least_direct_gap_eV": 1.16, "density_g_per_cm3": 2.65, "volume_Å3_per_atom": 30.07, "magnetic_order": "none", "dimensions_of_bonding": 3, "is_polar": false, "nearest_neighbours_Å": {"K–O": 2.53, "Rb–O": 2.65, "Rb–Cl": 3.34}, "neighbours": {"Rb": "1 O at 2.65 Å and 5 Cl (1 at 3.34 and 4 at 3.59 Å) [RbOCl₅ octahedron, uneven bonds, angles 84 to 96°]", "K": "2 O at 2.53 Å (180° apart) and 4 Cl at 3.39 Å [KO₂Cl₄ octahedron, uneven bonds, angles 84 to 96°]", "O": "4 K at 2.53 Å and 2 Rb at 2.65 Å", "Cl": "5 Rb (1 at 3.34 and 4 at 3.59 Å) and 4 K at 3.39 Å"}, "shortest_distances_of_other_pairs_Å": {"K–K": 3.57, "Rb–K": 3.66}, "lowest_mixture_of_other_formulas": [{"formula": "RbCl", "space_group": "Pm-3m", "share_of_atoms": 0.571, "formation_energy_eV_per_atom": -2.282, "structure_is_from": "the Materials Project"}, {"formula": "K2O", "space_group": "Fm-3m", "share_of_atoms": 0.429, "formation_energy_eV_per_atom": -1.214, "structure_is_from": "the Materials Project"}], "energy_above_that_mixture_meV_per_atom": 23}, "repeats": [{"of": "relaxation and ground state", "report": ["VASP relaxed Rb₂K₂OCl₂ again in r²SCAN+rVV10, from our DFT code's structure but with its own starting spins, with VASP's own PAW files and energies of the elements. Our DFT code's values are in brackets.", "It has space group I4/mmm, with a = 5.051 Å (5.051 Å), c = 16.513 Å (16.506 Å), and no atom shifted by more than 0.004 Å within the cell.", "Formation energy: −1.801 eV per atom (−1.801).", "Volume: 30.09 Å³ per atom (30.07).", "Gap: 1.17 eV (1.16)."], "run_times": {"this_calculation": ["The learned potential PET-OMat, finite-difference Hessian to precondition DFT's relaxation (7 atoms): 10 s on 4 vCPUs (AMD EPYC)."]}}], "notes_on_the_results": {"notes": ["The RbCl in the mixture lies 5 meV per atom below its usual form, which is in space group Fm-3m (COD 9009736).", "No moments survive from a start with parallel spins.", "The band gap is direct, at Γ."]}, "run_times": {"relaxation_and_ground_state": ["The learned potential PET-MAD, first guess at the structure, which DFT may not use (7 atoms): 10 s on 4 vCPUs (AMD EPYC).", "Our DFT code, r²SCAN+rVV10 single point, 2 runs (7 atoms): 9 s (75 k-points, spin-polarised) and 11 s (243 k-points) on 4 vCPUs (Intel Xeon Platinum 8488C).", "Our DFT code, r²SCAN+rVV10 relaxation (7 atoms, 75 k-points, 5 steps): 5 s on 4 vCPUs (AMD EPYC 9R45).", "Our DFT code, r²SCAN+rVV10 single point with band energies, 6 runs (7 atoms, 75 k-points): from 3 s (bands at 4 k-points) to 5 s (bands at 49 k-points) on 4 vCPUs, summing to 22 s.", "Together these used 3.8 vCPU-minutes."]}}